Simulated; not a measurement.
{"material": "amorphous Dy₀.₇Hf₀.₃O₁.₂N₀.₃ on GaN", "family": "amorphous insulators on GaN and silicon carbide", "design": {"channel": "GaN", "host": "Dy", "guest": "Hf", "share": 0.3, "nitrogen": 0.2}, "what": "one cell of amorphous Dy₀.₇Hf₀.₃O₁.₂N₀.₃", "formula": "Dy28Hf12N12O48", "method": "Quenched from the melt with the learned potential PET-MAD, which also gave the vibrations, and relaxed with its cell in r²SCAN (our DFT code). The gap with vibrations is from one snapshot, so its difference from the gap at rest is noisy. A gap is at Γ. It passes over one filled level for every 20 anions, and up to as many empty ones that are spread over fewer than ten atoms. The optical permittivity is from r²SCAN in VASP.", "check_against_measurements": {"summary": "Barriers for holes were compared with 18 photoemission values from three groups, mostly of simple oxides on GaN. A change of insulator within one group's values was 0.63 eV off, against 1.03 eV for predicting no change, but among the metal oxides alone it was hardly better than predicting no change. Barriers for electrons failed the same check (1.6 eV off, no better than no change), and oxynitrides, the interface's own dipole and the other properties are unchecked.", "properties": {"barrier for holes": {"bar": "missed, with an error in a change of 0.63 eV, where 0.5 was allowed and predicting no change gives 1.03", "least_change_taken_as_resolved": "0.65 eV"}}, "failed": {"barrier for electrons": "an error in a change of 1.63 eV, against a bar of 0.50 and 1.60 for predicting no change"}}, "known_limit": "Against 12 measured cases on GaN and SiC, ten of this method's conduction edges were within about 0.8 eV, as often high as low. MgO's was about 3 eV too low, and that of an oxide of Al and Ti 1.5 eV too high. So a change in the barrier for electrons between insulators was no better than predicting none. Where our DFT code holds a lanthanide's 4f shell in the core, it uses pslibrary's PAW files with an added f projector. That projector was set by agreement with VASP, so a repeat in VASP isn't wholly independent.", "caveats": ["The learned potential treated Dy as Y. DFT has Dy with its 4f shell in the core, so the edges leave out any 4f levels.", "By our own rule, a cell is partly crystallised if its cations' strongest Bragg peak is over half a perfect crystal's. Glassy ones have 0.15 to 0.4 of it, and some lie between.", "The hybrid's gaps of these glasses can miss those of real films by about 2 eV either way. Silica's is 9.9 eV against a measured 8.9 (Afanas'ev and Stesmans, 2000), and MgO's barriers on GaN are 2.3 eV for holes and 0.1 for electrons, against a measured 1.2 and 2.8 (Supardan and colleagues, 2019)."], "quench_ps": 13.8, "partly_crystallised": false, "density_g_cm3": 8.597, "optical_permittivity_zz": 4.449, "gap_ev": {"r2scan": 3.36, "hse06": 4.137, "dielectric_dependent_pbe0": 4.666, "dielectric_dependent_pbe0_with_vibrations": 4.397}, "cations": {"Dy": {"anions_around": 6.071, "median_bond_angstrom": 2.302}, "Hf": {"anions_around": 5.583, "median_bond_angstrom": 2.103}}, "largest_force_left_ev_angstrom": 0.034, "structure_from_learned_potential": {"lattice_angstrom": [[11.443, 0.0, 0.0], [0.0, 11.443, 0.0], [0.0, 0.0, 11.443]], "sites_fractional": [["O", 0.187, 0.705, 0.1407], ["Hf", 0.7786, 0.8799, 0.3805], ["N", 0.9285, 0.9719, 0.3046], ["O", 0.8042, 0.4406, 0.036], ["Dy", 0.0522, 0.9896, 0.4546], ["Hf", 0.7083, 0.1688, 0.4743], ["N", 0.0388, 0.1949, 0.9186], ["Dy", 0.218, 0.5406, 0.2463], ["O", 0.0969, 0.322, 0.6738], ["O", 0.3956, 0.2304, 0.3273], ["Dy", 0.4397, 0.1238, 0.9555], ["N", 0.6992, 0.0448, 0.3404], ["Hf", 0.9413, 0.5645, 0.7021], ["O", 0.5881, 0.9049, 0.6665], ["N", 0.1077, 0.4598, 0.0641], ["Dy", 0.5023, 0.0821, 0.3139], ["Dy", 0.2139, 0.4566, 0.5844], ["Dy", 0.4741, 0.6754, 0.5001], ["N", 0.9094, 0.4538, 0.2716], ["Dy", 0.2961, 0.8295, 0.2889], ["O", 0.6822, 0.7589, 0.0878], ["O", 0.8087, 0.2088, 0.1024], ["Hf", 0.5849, 0.9141, 0.0664], ["Dy", 0.0454, 0.3086, 0.3763], ["N", 0.8772, 0.2145, 0.4336], ["O", 0.0917, 0.8287, 0.5826], ["O", 0.2037, 0.9447, 0.1528], ["O", 0.5166, 0.0647, 0.1257], ["O", 0.1084, 0.8973, 0.798], ["Hf", 0.5365, 0.2744, 0.6566], ["Hf", 0.101, 0.6297, 0.9972], ["O", 0.8683, 0.7391, 0.3035], ["Dy", 0.439, 0.5262, 0.7711], ["N", 0.9502, 0.7061, 0.0483], ["N", 0.2253, 0.4075, 0.4008], ["N", 0.0199, 0.2228, 0.2061], ["O", 0.5768, 0.4015, 0.7724], ["O", 0.8737, 0.4124, 0.755], ["O", 0.6409, 0.7769, 0.4485], ["Hf", 0.8664, 0.1272, 0.2671], ["Dy", 0.6693, 0.3429, 0.152], ["Dy", 0.6811, 0.0228, 0.7872], ["Dy", 0.9042, 0.2237, 0.6679], ["O", 0.3878, 0.3509, 0.6106], ["O", 0.4392, 0.8158, 0.1431], ["O", 0.5269, 0.1498, 0.7803], ["Hf", 0.5176, 0.7897, 0.8041], ["O", 0.9698, 0.9838, 0.0537], ["Dy", 0.9897, 0.7111, 0.4602], ["Dy", 0.1591, 0.0789, 0.7776], ["O", 0.6357, 0.3027, 0.3342], ["O", 0.6881, 0.3247, 0.5731], ["O", 0.643, 0.5265, 0.2089], ["O", 0.1418, 0.147, 0.42], ["O", 0.7255, 0.9926, 0.9931], ["O", 0.6923, 0.8039, 0.825], ["O", 0.8992, 0.7295, 0.7519], ["Dy", 0.0238, 0.8456, 0.1831], ["Dy", 0.1145, 0.3726, 0.8647], ["O", 0.5576, 0.658, 0.6788], ["O", 0.29, 0.0944, 0.643], ["O", 0.305, 0.2295, 0.0647], ["Dy", 0.7334, 0.4558, 0.4335], ["O", 0.3942, 0.9477, 0.4082], ["O", 0.5192, 0.1482, 0.5207], ["Hf", 0.8859, 0.1091, 0.9655], ["O", 0.7852, 0.1975, 0.8384], ["Dy", 0.2985, 0.2106, 0.487], ["Hf", 0.9645, 0.8975, 0.6938], ["O", 0.2673, 0.0438, 0.9334], ["Hf", 0.9578, 0.3697, 0.1234], ["O", 0.5561, 0.5159, 0.4566], ["O", 0.8745, 0.978, 0.8259], ["O", 0.4849, 0.6476, 0.917], ["Dy", 0.8341, 0.825, 0.9477], ["O", 0.2303, 0.7151, 0.9043], ["N", 0.4875, 0.9246, 0.923], ["Dy", 0.1462, 0.1186, 0.0871], ["O", 0.3062, 0.4173, 0.8718], ["Dy", 0.4302, 0.9795, 0.5969], ["O", 0.7544, 0.101, 0.6259], ["O", 0.8307, 0.588, 0.5579], ["O", 0.3241, 0.6011, 0.6363], ["O", 0.0697, 0.559, 0.8266], ["O", 0.0124, 0.0631, 0.6416], ["Dy", 0.7237, 0.7505, 0.627], ["Dy", 0.2963, 0.8633, 0.9994], ["Dy", 0.7312, 0.3713, 0.8722], ["Dy", 0.5146, 0.6392, 0.1133], ["O", 0.5356, 0.3208, 0.0104], ["Dy", 0.446, 0.4109, 0.3426], ["O", 0.3706, 0.8282, 0.7016], ["O", 0.0708, 0.5868, 0.5877], ["N", 0.3877, 0.4888, 0.1673], ["O", 0.3467, 0.6574, 0.3546], ["Hf", 0.3699, 0.3801, 0.0321], ["Dy", 0.2026, 0.7389, 0.7149], ["O", 0.115, 0.817, 0.3553], ["Dy", 0.8161, 0.6133, 0.1669], ["N", 0.8668, 0.863, 0.5332]]}, "structure_after_r2scan": {"lattice_angstrom": [[11.155, -0.103, 0.202], [-0.103, 11.326, 0.119], [0.202, 0.119, 11.667]], "sites_fractional": [["O", 0.1885, 0.7103, 0.1147], ["Hf", 0.7778, 0.8786, 0.3887], ["N", 0.943, 0.9629, 0.3073], ["O", 0.7956, 0.4348, 0.0709], ["Dy", 0.0465, 0.0254, 0.4621], ["Hf", 0.7325, 0.1824, 0.4718], ["N", 0.0245, 0.1916, 0.8887], ["Dy", 0.178, 0.5617, 0.2515], ["O", 0.0496, 0.3715, 0.6668], ["O", 0.4732, 0.268, 0.3064], ["Dy", 0.4369, 0.1335, 0.9668], ["N", 0.7039, 0.0472, 0.346], ["Hf", 0.9451, 0.5467, 0.6969], ["O", 0.5854, 0.9037, 0.6708], ["N", 0.1212, 0.4526, 0.0408], ["Dy", 0.5128, 0.0769, 0.3158], ["Dy", 0.2145, 0.4569, 0.5824], ["Dy", 0.4653, 0.6893, 0.5136], ["N", 0.9792, 0.4785, 0.2664], ["Dy", 0.3028, 0.8242, 0.291], ["O", 0.6822, 0.7468, 0.0814], ["O", 0.7933, 0.1908, 0.1063], ["Hf", 0.5806, 0.9053, 0.0656], ["Dy", 0.0582, 0.3052, 0.3688], ["N", 0.9112, 0.176, 0.4348], ["O", 0.0972, 0.8478, 0.5645], ["O", 0.2031, 0.9402, 0.1645], ["O", 0.5198, 0.0589, 0.1279], ["O", 0.1067, 0.8942, 0.7887], ["Hf", 0.5504, 0.265, 0.6578], ["Hf", 0.1057, 0.6302, 0.9833], ["O", 0.8549, 0.732, 0.309], ["Dy", 0.4404, 0.5068, 0.7646], ["N", 0.9479, 0.6972, 0.0445], ["N", 0.2379, 0.4064, 0.4043], ["N", 0.0182, 0.2286, 0.1991], ["O", 0.5887, 0.3902, 0.7695], ["O", 0.8617, 0.4195, 0.7939], ["O", 0.6418, 0.7752, 0.4612], ["Hf", 0.8723, 0.1173, 0.2609], ["Dy", 0.6426, 0.3233, 0.1788], ["Dy", 0.6678, 0.0176, 0.7944], ["Dy", 0.8999, 0.225, 0.7102], ["O", 0.3949, 0.3463, 0.6201], ["O", 0.4354, 0.8041, 0.1414], ["O", 0.5101, 0.1428, 0.7833], ["Hf", 0.5034, 0.7818, 0.8009], ["O", 0.9735, 0.9854, 0.0573], ["Dy", 0.9911, 0.7168, 0.4646], ["Dy", 0.1666, 0.0741, 0.7772], ["O", 0.7343, 0.3097, 0.3361], ["O", 0.6923, 0.3388, 0.5578], ["O", 0.6209, 0.5156, 0.2244], ["O", 0.177, 0.1511, 0.3958], ["O", 0.7288, 0.9762, 0.99], ["O", 0.6836, 0.7925, 0.8245], ["O", 0.905, 0.7254, 0.7423], ["Dy", 0.0228, 0.8331, 0.1824], ["Dy", 0.105, 0.3755, 0.8581], ["O", 0.5535, 0.6539, 0.6822], ["O", 0.2846, 0.105, 0.6253], ["O", 0.2983, 0.2249, 0.0806], ["Dy", 0.722, 0.4801, 0.4364], ["O", 0.4022, 0.9371, 0.4098], ["O", 0.5215, 0.1504, 0.5106], ["Hf", 0.8745, 0.1024, 0.9704], ["O", 0.7623, 0.1944, 0.8614], ["Dy", 0.3308, 0.228, 0.4702], ["Hf", 0.9633, 0.9027, 0.6876], ["O", 0.2623, 0.0439, 0.9398], ["Hf", 0.9658, 0.3832, 0.1271], ["O", 0.5432, 0.526, 0.467], ["O", 0.868, 0.9789, 0.8187], ["O", 0.4795, 0.6313, 0.9108], ["Dy", 0.8323, 0.8116, 0.9345], ["O", 0.2384, 0.7227, 0.8906], ["N", 0.4865, 0.9197, 0.9249], ["Dy", 0.1407, 0.1076, 0.0911], ["O", 0.3001, 0.3958, 0.8645], ["Dy", 0.4285, 0.984, 0.5932], ["O", 0.7292, 0.1371, 0.6439], ["O", 0.835, 0.5858, 0.5607], ["O", 0.3238, 0.5962, 0.6416], ["O", 0.0757, 0.5692, 0.8167], ["O", 0.0144, 0.0757, 0.6495], ["Dy", 0.7252, 0.7454, 0.6364], ["Dy", 0.2928, 0.8588, 0.005], ["Dy", 0.7099, 0.3672, 0.9059], ["Dy", 0.5065, 0.6271, 0.097], ["O", 0.5183, 0.3333, 0.0144], ["Dy", 0.4285, 0.4641, 0.3316], ["O", 0.3672, 0.8232, 0.687], ["O", 0.0822, 0.6002, 0.5839], ["N", 0.3579, 0.5063, 0.1571], ["O", 0.3569, 0.6541, 0.3592], ["Hf", 0.3316, 0.3879, 0.0371], ["Dy", 0.1915, 0.7329, 0.7071], ["O", 0.1224, 0.7395, 0.3274], ["Dy", 0.8069, 0.6151, 0.168], ["N", 0.861, 0.8746, 0.5383]]}, "run_times": ["r²SCAN and HSE06 on the channel's crystal in our DFT code (4 atoms): 11 s on 16 vCPUs (Intel Xeon).", "melt, quench and vibrations of the glass with PET-MAD, 6 runs (100 atoms): 1,062 to 2,662 s each on 4 vCPUs (AMD EPYC, Intel Xeon).", "r²SCAN relaxation of the glass in our DFT code, 6 runs (100 atoms): 320 to 620 s each on 16 vCPUs (Intel Xeon).", "levels of the glass in our DFT code, once with HSE06 and twice with dielectric-dependent PBE0, 6 runs (100 atoms): 466 to 800 s each on 16 vCPUs (Intel Xeon).", "melt and quench of the insulator on the channel with PET-MAD, 10 runs (284 atoms): 561 to 2,391 s each on 16 vCPUs (AMD EPYC, Intel Xeon).", "r²SCAN relaxation of the stack in our DFT code, 10 runs (374 atoms): 471 to 1,195 s each on 16 vCPUs (Intel Xeon)."]}